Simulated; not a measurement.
{"formula": "Ni3Co2Te8", "space_group": "C2/m", "property": "magnetic ground state among collinear orders", "method": {"name": "r²SCAN", "program": "dft", "known_error": "On metals of V to Ni other than oxides and halides in our tests, it told rightly whether a magnet has a net moment or is an antiferromagnet in 82 of 96, made strong magnets' net moments 14% too large on average, and gave moments to 13 of 22 that have no magnetic order. Its competing phases and elements may have used any of our builds. Put on one zero, their energies agreed within 0.13 meV per atom in nine of ten, but about one magnetic run in fifty ended in another state."}, "notes": ["The moments are spins alone, and a site's is that within a sphere whose radius is about 0.4 of its atom's shortest bond.", "A label such as Ni1 counts that element's sites, in the structure's order.", "The values with spin–orbit coupling rest on a further run, with no atom moved and the spins started along c. All the others leave it out.", "Plain r²SCAN's moments in the antiferromagnetic metals that we tested were about right where the measured ones are large, but 1 to 2 μB too high where those are about 2 μB or less. Plain r²SCAN also gives moments, small or large, to many metals that have no magnetic order."], "caution": "Some of these results are doubtful; see the notes after them.", "structure": {"cell": {"a": 13.03, "b": 7.567, "c": 6.563, "beta": 111.34}, "sites": [["Ni", "2a", 0, 0, 0], ["Ni", "4h", 0, 0.2499, 0.5], ["Co", "4i", 0.2537, 0, 0.5177], ["Te", "4i", 0.1192, 0, 0.7265], ["Te", "4i", 0.3746, 0, 0.2839], ["Te", "8j", 0.127, 0.2353, 0.2798]], "relaxed_in": "r²SCAN", "starting_structure": "a calculated one from the Alexandria database"}, "values": {"magnetic_order": "antiferromagnetic", "kind_of_order_is_decided_in_this_method": false, "net_moment_μB_per_formula_unit": 0.0, "site_moments_μB": {"Ni1": [0.68, -0.68], "Co": [0.29, -0.29]}, "with_spin_orbit": {"sizes_of_spin_moments_μB": {"Ni": {"from": 0.0, "to": 0.72}, "Co": 0.36}}, "without_it_on_the_same_k_points": {"sizes_of_spin_moments_μB": {"Ni": {"from": 0.0, "to": 0.71}, "Co": 0.34}}, "list_of_orders": [{"order": "parallel spins (0.1 μB on Co)", "energy_meV_per_magnetic_atom": -8.0}, {"order": "no moments", "energy_meV_per_magnetic_atom": 0}]}, "ground_state": {"method": "r²SCAN", "program": "dft", "energy_above_hull_meV_per_atom": 98}, "notes_on_the_results": {"notes": ["By their coarse meshes of k-points, the list's energies can be several meV off.", "The magnetic order is undecided, since the lowest states are too close to rank with confidence. One of them has a net moment of 1.2 μB per formula unit, and the values are for another. Spins are opposed in all of the Ni1–Ni1 pairs at 6.56 Å and in all at 7.53 Å. The pairs that Te bridges at over 140° are Co–Te–Ni at 5.22 Å (169°), all parallel; and Co–Te–Ni at 5.34 Å (172°), all opposed. DFT often gives a metal weak moments that the real one lacks, so this one's may not be real.", "This is the lowest state found from seven collinear starts. The list's distances and energies, per magnetic atom, are from rougher runs with fewer k-points, on the structure relaxed from parallel spins. With the two compared states relaxed and with the full k-points, this state lies 2.9 meV per magnetic atom below parallel spins. The atoms that count as magnetic here are 1/3 of the Ni."]}}